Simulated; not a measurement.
{"formula": "La3Y2", "space_group": "R-3m", "property": "magnetic moments under pressure", "method": {"name": "r²SCAN, from cells of slightly less and more volume with the shape and atoms relaxed, at 0 K", "program": "dft", "known_error": "In our tests of r²SCAN on three strongly magnetic metals, the net moment's fall with pressure was within 12% of the measured one in two of them, but three times too small in YFe₂, and in 29 crystals whose d ln m/d ln V was 1 or more, another meta-GGA found no magnetic order in half, and typically differed by a factor of two in the rest."}, "notes": ["The remaining notes are on the crystal's structure and ground state.", "r²SCAN can give a metal moments that are too large, or that the real one lacks, and can choose the wrong order."], "caution": "The crystal's structure or ground state is in some doubt; see the notes after the results.", "values": {"log_moment_slope_with_log_volume": 1.59, "hydrostatic_bulk_modulus_GPa": 28.1}, "structure": {"cell": {"a": 3.735, "c": 45.076}, "sites": [["La", "3a", 0, 0, 0], ["La", "6c", 0, 0, 0.2008], ["Y", "6c", 0, 0, 0.3995]], "relaxed_in": "r²SCAN", "starting_structure": "a calculated one from the Alexandria database"}, "ground_state": {"method": "r²SCAN", "program": "dft", "energy_above_hull_meV_per_atom": 13, "magnetic_order": "ferromagnetic", "kind_of_order_is_decided_in_this_method": false}, "notes_on_the_results": {"notes": ["With 2% less and more volume (steps of 0.02 in ln V), and the shape and atoms relaxed, in the same magnetic order, the pressure changes by +0.57 and −0.55 GPa, which is a bulk modulus of 28.1 GPa. Each 1% of volume changes a by 0.33% and c by 0.34%.", "The integral of the spin density's size, which is 0.69 μB per atom, changes by −3.30% when squeezed and by +3.04% when stretched, so d ln m/d ln V is 1.59. The net moment changes by −0.006 and +0.009 μB per formula unit.", "The remaining notes are on the crystal's structure and ground state.", "In its magnetic order, a distortion shifts atoms by up to 0.02 Å, which is averaged out in the structure that is given."]}, "run_times": {"this_property": ["r²SCAN relaxation in a fixed cell, 5 runs (5 atoms, 675 k-points, spin-polarised): from 31 s (1 step) to 59 s (3 steps) on 16 vCPUs (AMD EPYC), summing to 3.5 min."]}}